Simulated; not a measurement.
{"material": "ScSn₂ on Si(110)", "family": "metallic compounds on silicon and germanium", "design": {"semiconductor": "Si", "face": "(110)", "contact": "ScSn2"}, "name": "ScSn₂ on Si(110)", "semiconductor": "Si", "semiconductor_face": "(110)", "contact": "ScSn2", "contact_structure": "relaxed from COD 2003934", "contact_space_group": "I4_1/amd", "spin": "none, so any magnetic order is left out", "terminating_element": null, "segregated_element": null, "method": "Periodic cells of alternating semiconductor and contact, each with two interfaces and its own orientation of the contact, which takes the strain. The learned potential PET-MAD chose each cell's endings and arrangement. Our DFT code then relaxed all but the semiconductor's middle in r²SCAN (PAW, 480 eV). A barrier joins r²SCAN's Fermi level to the bulk's HSE06 band edges through the electrostatic potential in that middle, with spin–orbit coupling in the valence edge. It and the interface energy are means of the cell's two interfaces. The interface energy is against the bulk semiconductor and the strained contact, whose strain energy is the learned potential's, at the chemical potentials given, and against the pure element for any added atoms. A relaxation has settled once its forces are under 0.12 eV/Å and the next step promises under 0.03 eV, or once they are under 0.35 eV/Å and two steps have gained under 0.03 eV.", "check_against_measurements": {"summary": "This method failed its comparison with measurements on such contacts. Against published barriers of 12 compound contacts on Si and Ge, half of them sputtered nitrides and most with one reading, it was 0.30 eV off (root mean square). The difference between two contacts was 0.36 eV off, which is worse than the 0.26 eV of predicting none, and had the right sign in only 7 of 18 pairs that differ by 0.2 eV or more. Three of the nitrides, including the worst miss, had an amorphous layer at the interface, which the calculation lacks, but it fails without them too. SiGe and interface energies are unchecked. So these values are this method's, and aren't known to be a real contact's.", "properties": {}}, "notes": ["with one cell, the barrier is that of the arrangement found, and another search could give a different one", "every interface is clean and at 0 K; the search lets the outer 3 to 4 Å of each crystal mix, which for a reactive metal can take up most or all of the contact, as that may be only 11 Å thick", "the search is short and can miss the lowest arrangement, and the barriers have no image lowering or band bending", "the k-mesh is shifted to leave out the zone's centre, so states at a band's very edge aren't sampled; a negative barrier means that the Fermi level lies in the band, and its size is rough", "VASP supplied the band edges' small steps from the k-mesh to the true extrema, and the spin–orbit shift"], "electron_barrier_eV": 0.43, "hole_barrier_eV": 0.69, "hse06_band_gap_eV": 1.12, "interface_energy_J_per_m2": 0.52, "values_are": "means over the cells", "cells_without_a_result": 0, "barrier_standard_error_eV": 0.14, "barrier_standard_error_is": "from the 0.14 eV by which such a contact's cells usually scatter", "chemical_potentials_against_the_elements_eV": {"Si": 0.0, "Sc": -0.85, "Sn": -0.43}, "cells": [{"contact_face": "(001)", "contact_strains_percent": [1.5, -4.3], "area_angstrom2": 104.6, "formula": "Sc40Si130Sn60", "electron_barrier_eV": 0.43, "hole_barrier_eV": 0.69, "interface_energy_J_per_m2": 0.52, "rough_electron_barriers_at_the_semiconductors_upper_and_lower_faces_from_the_field_in_its_middle_eV": [0.51, 0.35], "k_mesh": [4, 2, 1], "largest_force_eV_per_angstrom": 0.061, "relaxation_settled": true, "thickest_mixed_layer_angstrom": 0.4, "contact_atoms": 100, "contact_atoms_over_3.6_angstrom_from_the_semiconductors": 74, "structure_from_the_learned_potential": {"lattice_angstrom": [[-7.693, 5.44, 0.0], [-3.846, -10.879, 0.0], [1.62, 3.683, 47.094]], "species": ["Sc", "Sc", "Sc", "Sc", "Sc", "Sc", "Sn", "Sn", "Sn", "Sn", "Sn", "Sn", "Sn", "Sn", "Sn", "Sn", "Sn", "Sn", "Sc", "Sc", "Sc", "Sc", "Sc", "Sc", "Sc", "Sc", "Si", "Si", "Si", "Si", "Si", "Si", "Si", "Si", "Si", "Si", "Si", "Si", "Si", "Si", "Si", "Si", "Si", "Si", "Si", "Si", "Si", "Si", "Si", "Si", "Si", "Si", "Si", "Si", "Si", "Si", "Si", "Si", "Si", "Si", "Si", "Si", "Si", "Si", "Si", "Si", "Si", "Si", "Si", "Si", "Si", "Si", "Si", "Si", "Si", "Si", "Si", "Si", "Si", "Si", "Si", "Si", "Si", "Si", "Si", "Si", "Si", "Si", "Si", "Si", "Si", "Si", "Si", "Si", "Si", "Si", "Si", "Si", "Si", "Si", "Si", "Si", "Si", "Si", "Si", "Si", "Si", "Si", "Si", "Si", "Si", "Si", "Si", "Si", "Si", "Si", "Si", "Si", "Si", "Si", "Si", "Si", "Si", "Si", "Si", "Si", "Si", "Si", "Si", "Si", "Si", "Si", "Si", "Si", "Si", "Si", "Si", "Si", "Si", "Si", "Si", "Si", "Si", "Si", "Si", "Si", "Si", "Si", "Si", "Si", "Si", "Si", "Si", "Si", "Si", "Sc", "Sc", "Si", "Sc", "Sc", "Sc", "Sc", "Sc", "Sn", "Sn", "Sn", "Sn", "Sn", "Sc", "Sn", "Sn", "Sn", "Sn", "Sn", "Sn", "Sn", "Sc", "Sc", "Sc", "Sc", "Sc", "Sc", "Sn", "Sn", "Sn", "Sn", "Sn", "Sn", "Sn", "Sn", "Sn", "Sn", "Sn", "Sn", "Sc", "Sc", "Sc", "Sc", "Sc", "Sc", "Sn", "Sn", "Sn", "Sn", "Sn", "Sn", "Sn", "Sn", "Sn", "Sn", "Sn", "Sn", "Sc", "Sc", "Sc", "Sc", "Sc", "Sc", "Sn", "Sn", "Sn", "Sn", "Sn", "Sn", "Sn", "Sn", "Sn", "Sn", "Sn", "Sn"], "cartesian_positions_angstrom": [[-4.556, -9.923, -17.225], [-6.495, 2.63, -17.209], [-6.51, -6.407, -17.213], [-4.596, -1.008, -17.198], [-2.659, -4.494, -17.158], [-8.441, -2.78, -17.149], [-9.389, -5.515, -16.811], [-7.466, -0.081, -16.783], [-3.569, 1.675, -16.547], [-5.555, -3.734, -16.524], [-1.738, -1.739, -16.514], [-3.631, -7.147, -16.454], [-8.446, 1.64, -14.69], [-10.314, -3.761, -14.658], [-8.376, -7.216, -14.637], [-6.51, -1.794, -14.606], [-2.463, 0.063, -14.199], [-4.483, -5.363, -14.151], [-7.375, 4.348, -14.303], [-5.566, -8.028, -14.186], [-5.405, 0.878, -14.056], [-3.645, -2.614, -13.935], [-9.374, -1.093, -13.857], [-7.396, -4.501, -13.73], [-3.775, -9.606, -12.009], [-7.839, 1.327, -11.909], [-5.603, 2.723, -11.714], [-7.633, -6.562, -11.708], [-3.701, -6.739, -11.656], [-5.759, -2.914, -11.702], [-4.059, -1.176, -11.664], [-7.528, -1.337, -11.597], [-7.669, 4.065, -11.558], [-2.114, -2.518, -11.498], [-5.789, -8.024, -11.474], [-9.399, -2.678, -11.458], [-3.832, -5.454, -9.668], [-3.901, 0.038, -9.664], [-5.779, 1.456, -9.654], [-5.741, -4.085, -9.653], [-1.967, -4.036, -9.625], [-7.642, -5.459, -9.624], [-1.92, 1.355, -9.648], [-9.559, -4.099, -9.581], [-7.682, 0.008, -9.573], [-7.665, 5.399, -9.583], [-3.844, -6.797, -7.726], [-3.846, -1.334, -7.729], [-5.746, -2.723, -7.724], [-1.928, -2.705, -7.69], [-5.761, 2.741, -7.69], [-5.755, -8.173, -7.7], [-7.673, -6.803, -7.698], [-9.623, -2.713, -7.681], [-7.683, -1.372, -7.675], [-7.689, 4.074, -7.651], [-5.763, -4.071, -5.782], [-5.766, 1.364, -5.774], [-1.925, -4.078, -5.772], [-5.77, -9.517, -5.769], [-9.604, -4.081, -5.765], [-3.846, -0.0, -5.78], [-7.679, -5.442, -5.773], [0.001, 0.017, -5.752], [-3.848, -5.444, -5.785], [-7.691, 0.007, -5.765], [-3.846, -1.36, -3.846], [-7.693, -6.8, -3.846], [-7.693, 4.08, -3.846], [-3.846, -6.8, -3.846], [-7.693, -1.36, -3.846], [-5.77, -8.159, -3.846], [-5.77, -2.72, -3.846], [-9.616, -2.72, -3.846], [-1.923, -2.72, -3.846], [-5.77, 2.72, -3.846], [-5.77, -9.519, -1.923], [-5.77, -4.08, -1.923], [-9.616, -4.08, -1.923], [-1.923, -4.08, -1.923], [-5.77, 1.36, -1.923], [-3.846, -5.44, -1.923], [-3.846, 0.0, -1.923], [-7.693, 0.0, -1.923], [0.0, 0.0, -1.923], [-7.693, -5.44, -1.923], [-3.846, -6.8, 0.0], [-3.846, -1.36, 0.0], [-7.693, -1.36, 0.0], [-7.693, 4.08, 0.0], [-7.693, -6.8, 0.0], [-1.923, -2.72, 0.0], [-5.77, -8.159, 0.0], [-5.77, 2.72, 0.0], [-9.616, -2.72, 0.0], [-5.77, -2.72, 0.0], [-1.923, -4.08, 1.923], [-5.77, -9.519, 1.923], [-5.77, 1.36, 1.923], [-9.616, -4.08, 1.923], [-5.77, -4.08, 1.923], [0.0, 0.0, 1.923], [-3.846, -5.44, 1.923], [-7.693, -5.44, 1.923], [-7.693, 0.0, 1.923], [-3.846, 0.0, 1.923], [-7.693, 4.08, 3.846], [-3.846, -6.8, 3.846], [-7.693, -6.8, 3.846], [-7.693, -1.36, 3.846], [-3.846, -1.36, 3.846], [-9.616, -2.72, 3.846], [-1.923, -2.72, 3.846], [-5.77, -2.72, 3.846], [-5.77, 2.72, 3.846], [-5.77, -8.159, 3.846], [-9.621, -4.087, 5.778], [-1.923, -4.064, 5.791], [-5.77, -4.093, 5.768], [-5.768, 1.364, 5.769], [-5.782, -9.521, 5.771], [-7.695, 0.015, 5.749], [-0.013, -0.004, 5.782], [-3.852, -0.009, 5.775], [-7.699, -5.448, 5.785], [-3.839, -5.439, 5.764], [-7.677, -1.401, 7.616], [-3.857, -6.855, 7.646], [-5.795, 2.746, 7.677], [-3.85, -1.354, 7.712], [-5.807, -8.175, 7.705], [-5.746, -2.737, 7.692], [-7.708, 4.1, 7.732], [-7.709, -6.783, 7.735], [-1.929, -2.72, 7.743], [-9.604, -2.745, 7.724], [-7.713, -0.041, 9.508], [-3.87, -5.499, 9.539], [-5.786, 1.38, 9.591], [-3.872, -0.005, 9.642], [-5.782, -4.081, 9.632], [-11.526, -5.38, 9.638], [-1.945, 1.354, 9.637], [-1.929, -4.093, 9.677], [-7.694, -5.452, 9.7], [-9.601, -4.045, 9.702], [-7.766, -1.359, 11.451], [-5.706, 2.851, 11.457], [-4.005, -6.792, 11.544], [-5.802, -8.3, 11.646], [-4.084, -1.16, 11.674], [-5.906, -2.809, 11.662], [-9.707, -2.709, 11.677], [-7.554, 4.418, 11.711], [-7.594, -6.725, 11.709], [-3.594, -4.079, 11.906], [-7.849, 1.392, 11.935], [-1.953, -1.983, 12.319], [-3.873, -9.026, 13.695], [-5.928, -5.418, 13.759], [-5.773, 3.67, 13.993], [-7.765, -1.738, 14.08], [-3.867, -0.039, 14.161], [-8.732, -4.472, 14.259], [-3.011, -6.219, 14.294], [-6.742, -8.186, 14.463], [-0.935, -0.81, 14.576], [-4.895, -2.748, 14.596], [-1.979, -3.549, 14.615], [-6.77, 0.97, 14.656], [-9.708, -2.684, 16.407], [-7.761, -6.286, 16.471], [-2.014, 0.932, 16.682], [-3.932, -4.576, 16.709], [-5.832, -0.881, 16.721], [-7.741, 2.793, 16.771], [-4.89, -7.254, 17.097], [-6.82, -3.616, 17.126], [-10.609, -5.36, 17.153], [-4.874, 1.886, 17.182], [-8.715, -0.005, 17.217], [-2.976, -1.791, 17.244], [-5.86, -5.411, 19.557], [-3.908, -9.04, 19.551], [-5.801, 3.67, 19.588], [-3.899, 0.03, 19.576], [-1.997, -3.605, 19.601], [-7.772, -1.776, 19.554], [-2.975, -6.324, 19.535], [-8.728, -4.487, 19.511], [-6.786, -8.13, 19.544], [-1.009, -0.887, 19.577], [-6.791, 0.946, 19.552], [-4.892, -2.695, 19.559], [-3.922, -4.516, 21.928], [-9.681, -2.697, 21.936], [-7.759, -6.319, 21.951], [-1.986, 0.931, 21.937], [-7.75, 2.745, 21.946], [-5.845, -0.883, 21.937], [-4.879, -7.232, 22.517], [-10.643, -5.413, 22.519], [-4.874, 1.838, 22.528], [-2.957, -1.792, 22.528], [-8.726, 0.022, 22.52], [-6.804, -3.603, 22.52], [-2.956, -6.322, 24.567], [-8.724, -4.508, 24.568], [-6.802, -8.133, 24.575], [-1.029, -0.882, 24.572], [-6.802, 0.932, 24.572], [-4.885, -2.691, 24.574], [-5.829, -5.416, 25.134], [-3.919, -9.041, 25.134], [-5.843, 3.655, 25.156], [-3.906, 0.024, 25.131], [-1.998, -3.6, 25.127], [-7.77, -1.786, 25.156], [-4.869, -7.23, 27.543], [-10.656, -5.375, 27.538], [-4.872, 1.801, 27.521], [-2.933, -1.795, 27.54], [-8.708, 0.061, 27.533], [-6.785, -3.64, 27.523], [-3.904, -4.508, 27.506], [-9.665, -2.674, 27.521], [-7.772, -6.348, 27.509], [-2.0, 0.929, 27.512], [-7.742, 2.767, 27.517], [-5.827, -0.907, 27.501]]}, "structure_relaxed_in_r2scan": {"lattice_angstrom": [[-7.693, 5.44, 0.0], [-3.846, -10.879, 0.0], [1.607, 3.705, 47.05]], "species": ["Sc", "Sc", "Sc", "Sc", "Sc", "Sc", "Sn", "Sn", "Sn", "Sn", "Sn", "Sn", "Sn", "Sn", "Sn", "Sn", "Sn", "Sn", "Sc", "Sc", "Sc", "Sc", "Sc", "Sc", "Sc", "Sc", "Si", "Si", "Si", "Si", "Si", "Si", "Si", "Si", "Si", "Si", "Si", "Si", "Si", "Si", "Si", "Si", "Si", "Si", "Si", "Si", "Si", "Si", "Si", "Si", "Si", "Si", "Si", "Si", "Si", "Si", "Si", "Si", "Si", "Si", "Si", "Si", "Si", "Si", "Si", "Si", "Si", "Si", "Si", "Si", "Si", "Si", "Si", "Si", "Si", "Si", "Si", "Si", "Si", "Si", "Si", "Si", "Si", "Si", "Si", "Si", "Si", "Si", "Si", "Si", "Si", "Si", "Si", "Si", "Si", "Si", "Si", "Si", "Si", "Si", "Si", "Si", "Si", "Si", "Si", "Si", "Si", "Si", "Si", "Si", "Si", "Si", "Si", "Si", "Si", "Si", "Si", "Si", "Si", "Si", "Si", "Si", "Si", "Si", "Si", "Si", "Si", "Si", "Si", "Si", "Si", "Si", "Si", "Si", "Si", "Si", "Si", "Si", "Si", "Si", "Si", "Si", "Si", "Si", "Si", "Si", "Si", "Si", "Si", "Si", "Si", "Si", "Si", "Si", "Si", "Sc", "Sc", "Si", "Sc", "Sc", "Sc", "Sc", "Sc", "Sn", "Sn", "Sn", "Sn", "Sn", "Sc", "Sn", "Sn", "Sn", "Sn", "Sn", "Sn", "Sn", "Sc", "Sc", "Sc", "Sc", "Sc", "Sc", "Sn", "Sn", "Sn", "Sn", "Sn", "Sn", "Sn", "Sn", "Sn", "Sn", "Sn", "Sn", "Sc", "Sc", "Sc", "Sc", "Sc", "Sc", "Sn", "Sn", "Sn", "Sn", "Sn", "Sn", "Sn", "Sn", "Sn", "Sn", "Sn", "Sn", "Sc", "Sc", "Sc", "Sc", "Sc", "Sc", "Sn", "Sn", "Sn", "Sn", "Sn", "Sn", "Sn", "Sn", "Sn", "Sn", "Sn", "Sn"], "cartesian_positions_angstrom": [[-4.552, -9.972, -17.218], [-6.459, 2.604, -17.204], [-6.513, -6.391, -17.223], [-4.578, -1.0, -17.185], [-2.656, -4.544, -17.159], [-8.411, -2.794, -17.167], [-9.388, -5.517, -16.832], [-7.452, -0.09, -16.76], [-3.569, 1.697, -16.677], [-5.514, -3.744, -16.517], [-1.698, -1.815, -16.603], [-3.638, -7.189, -16.489], [-8.464, 1.616, -14.676], [-10.319, -3.781, -14.671], [-8.39, -7.246, -14.683], [-6.521, -1.822, -14.62], [-2.509, 0.029, -14.404], [-4.482, -5.392, -14.155], [-7.411, 4.342, -14.292], [-5.568, -8.069, -14.243], [-5.399, 0.856, -14.049], [-3.643, -2.629, -13.95], [-9.394, -1.14, -13.838], [-7.402, -4.538, -13.778], [-3.748, -9.595, -11.992], [-7.859, 1.32, -11.878], [-5.611, 2.724, -11.721], [-7.652, -6.558, -11.709], [-3.683, -6.745, -11.607], [-5.793, -2.936, -11.688], [-4.129, -1.196, -11.674], [-7.532, -1.33, -11.584], [-7.671, 4.077, -11.537], [-2.125, -2.484, -11.508], [-5.772, -8.004, -11.504], [-9.396, -2.653, -11.409], [-3.831, -5.437, -9.656], [-3.902, 0.029, -9.679], [-5.774, 1.458, -9.647], [-5.756, -4.086, -9.642], [-1.973, -4.0, -9.627], [-7.643, -5.483, -9.599], [-1.932, 1.375, -9.666], [-9.55, -4.11, -9.571], [-7.684, 0.018, -9.558], [-7.673, 5.411, -9.565], [-3.841, -6.793, -7.723], [-3.849, -1.326, -7.731], [-5.745, -2.724, -7.723], [-1.928, -2.696, -7.687], [-5.763, 2.74, -7.687], [-5.752, -8.175, -7.706], [-7.674, -6.811, -7.68], [-9.621, -2.716, -7.686], [-7.682, -1.373, -7.669], [-7.688, 4.08, -7.637], [-5.762, -4.066, -5.779], [-5.77, 1.362, -5.774], [-1.928, -4.076, -5.773], [-5.771, -9.516, -5.771], [-9.597, -4.078, -5.765], [-3.847, 0.001, -5.781], [-7.674, -5.441, -5.767], [0.005, 0.025, -5.747], [-3.848, -5.443, -5.783], [-7.693, 0.008, -5.764], [-3.846, -1.36, -3.846], [-7.693, -6.8, -3.846], [-7.693, 4.08, -3.846], [-3.846, -6.8, -3.846], [-7.693, -1.36, -3.846], [-5.77, -8.159, -3.846], [-5.77, -2.72, -3.846], [-9.616, -2.72, -3.846], [-1.923, -2.72, -3.846], [-5.77, 2.72, -3.846], [-5.77, -9.519, -1.923], [-5.77, -4.08, -1.923], [-9.616, -4.08, -1.923], [-1.923, -4.08, -1.923], [-5.77, 1.36, -1.923], [-3.846, -5.44, -1.923], [-3.846, 0.0, -1.923], [-7.693, 0.0, -1.923], [0.0, 0.0, -1.923], [-7.693, -5.44, -1.923], [-3.846, -6.8, 0.0], [-3.846, -1.36, 0.0], [-7.693, -1.36, 0.0], [-7.693, 4.08, 0.0], [-7.693, -6.8, 0.0], [-1.923, -2.72, 0.0], [-5.77, -8.159, 0.0], [-5.77, 2.72, 0.0], [-9.616, -2.72, 0.0], [-5.77, -2.72, 0.0], [-1.923, -4.08, 1.923], [-5.77, -9.519, 1.923], [-5.77, 1.36, 1.923], [-9.616, -4.08, 1.923], [-5.77, -4.08, 1.923], [0.0, 0.0, 1.923], [-3.846, -5.44, 1.923], [-7.693, -5.44, 1.923], [-7.693, 0.0, 1.923], [-3.846, 0.0, 1.923], [-7.693, 4.08, 3.846], [-3.846, -6.8, 3.846], [-7.693, -6.8, 3.846], [-7.693, -1.36, 3.846], [-3.846, -1.36, 3.846], [-9.616, -2.72, 3.846], [-1.923, -2.72, 3.846], [-5.77, -2.72, 3.846], [-5.77, 2.72, 3.846], [-5.77, -8.159, 3.846], [-9.621, -4.089, 5.776], [-1.93, -4.067, 5.793], [-5.775, -4.098, 5.761], [-5.766, 1.359, 5.767], [-5.779, -9.52, 5.767], [-7.697, 0.018, 5.748], [-0.012, -0.007, 5.782], [-3.846, -0.008, 5.772], [-7.702, -5.455, 5.787], [-3.844, -5.444, 5.764], [-7.68, -1.402, 7.612], [-3.858, -6.863, 7.644], [-5.789, 2.727, 7.682], [-3.853, -1.365, 7.7], [-5.81, -8.182, 7.702], [-5.752, -2.74, 7.678], [-7.704, 4.08, 7.719], [-7.712, -6.786, 7.739], [-1.93, -2.728, 7.745], [-9.606, -2.752, 7.722], [-7.71, -0.05, 9.51], [-3.878, -5.492, 9.526], [-5.769, 1.372, 9.602], [-3.867, -0.032, 9.634], [-5.791, -4.075, 9.61], [-11.526, -5.421, 9.623], [-1.935, 1.324, 9.61], [-1.926, -4.096, 9.672], [-7.701, -5.459, 9.706], [-9.618, -4.052, 9.694], [-7.799, -1.396, 11.454], [-5.668, 2.824, 11.484], [-4.057, -6.774, 11.542], [-5.809, -8.335, 11.605], [-4.072, -1.187, 11.67], [-5.912, -2.827, 11.644], [-9.758, -2.697, 11.654], [-7.528, 4.404, 11.708], [-7.57, -6.739, 11.708], [-3.576, -4.097, 11.903], [-7.812, 1.346, 11.914], [-1.936, -2.002, 12.332], [-3.88, -9.016, 13.681], [-5.935, -5.385, 13.772], [-5.801, 3.695, 14.002], [-7.742, -1.729, 14.092], [-3.87, -0.008, 14.142], [-8.732, -4.459, 14.288], [-3.0, -6.214, 14.356], [-6.742, -8.143, 14.538], [-0.967, -0.787, 14.633], [-4.87, -2.723, 14.631], [-1.961, -3.525, 14.653], [-6.765, 0.978, 14.689], [-9.694, -2.673, 16.444], [-7.771, -6.248, 16.495], [-2.023, 0.963, 16.723], [-3.918, -4.556, 16.755], [-5.827, -0.865, 16.756], [-7.732, 2.8, 16.819], [-4.894, -7.23, 17.155], [-6.803, -3.6, 17.162], [-10.621, -5.343, 17.186], [-4.87, 1.903, 17.191], [-8.702, -0.005, 17.221], [-2.969, -1.763, 17.247], [-5.872, -5.418, 19.592], [-3.904, -9.025, 19.57], [-5.785, 3.682, 19.596], [-3.902, 0.022, 19.6], [-1.996, -3.591, 19.629], [-7.779, -1.76, 19.575], [-2.971, -6.312, 19.551], [-8.722, -4.471, 19.522], [-6.784, -8.132, 19.555], [-1.003, -0.872, 19.583], [-6.781, 0.966, 19.569], [-4.896, -2.702, 19.572], [-3.914, -4.502, 21.957], [-9.672, -2.69, 21.951], [-7.763, -6.315, 21.972], [-1.99, 0.945, 21.944], [-7.756, 2.753, 21.962], [-5.843, -0.874, 21.961], [-4.874, -7.225, 22.508], [-10.642, -5.406, 22.508], [-4.88, 1.848, 22.533], [-2.953, -1.778, 22.521], [-8.719, 0.034, 22.527], [-6.798, -3.598, 22.514], [-2.949, -6.33, 24.548], [-8.721, -4.507, 24.553], [-6.797, -8.125, 24.561], [-1.023, -0.884, 24.557], [-6.802, 0.943, 24.571], [-4.88, -2.684, 24.55], [-5.824, -5.408, 25.11], [-3.917, -9.049, 25.096], [-5.837, 3.658, 25.13], [-3.898, 0.034, 25.109], [-2.006, -3.601, 25.101], [-7.765, -1.783, 25.12], [-4.869, -7.24, 27.501], [-10.645, -5.398, 27.51], [-4.871, 1.828, 27.504], [-2.947, -1.796, 27.519], [-8.72, 0.058, 27.519], [-6.787, -3.608, 27.481], [-3.902, -4.514, 27.469], [-9.678, -2.682, 27.461], [-7.749, -6.328, 27.464], [-1.998, 0.926, 27.489], [-7.766, 2.764, 27.476], [-5.82, -0.878, 27.456]]}}], "notes_on_the_results": {"notes": ["the chemical potentials given are in the middle of the range that the two crystals allow; the search could add or remove atoms at those, as if from a reservoir, and the interface energy includes what that gained; had the two crystals been their only source, with pure elements left over, the same cells would give about 1.2 J/m², or less if those elements reacted in turn"]}, "run_times": ["structure search with the learned potential PET-MAD (230 atoms): 987 s on 16 vCPUs (AMD EPYC).", "r²SCAN relaxation in our DFT code (230 atoms): 127 s on 60 vCPUs (AMD EPYC).", "r²SCAN single point in our DFT code (230 atoms): 365 s on 60 vCPUs (AMD EPYC)."]}